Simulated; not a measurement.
{"formula": "C27H33N3O5", "space_group": "P1", "property": "electric field gradients and quadrupole couplings", "method": {"name": "r²SCAN+rVV10", "program": "dft", "known_error": "In our tests on 74 crystals, 83 quadrupole couplings of various elements lay typically 10% from the measured ones, and within 25% four times in five, though small ones can be far off."}, "notes": ["The gradients are for atoms at rest. Vzz is the tensor's principal value of largest size. A coupling is the size of eQVzz/h, for the isotope's tabulated quadrupole moment Q (Stone, IAEA, INDC(NDS)-0833, 2021). A site's number counts its element's sites in the structure's order.", "Our tests had no ²H, and no ¹⁴N in a molecule. Where water or a CH₃, NH₃ or NH₄ group turns, a measured coupling is an average, and can be far smaller.", "The remaining notes are on the crystal's structure and ground state.", "In a crystal of molecules, the gap in r²SCAN+rVV10 was typically 35 to 45% narrower than by G₀W₀ in our tests."], "caution": "Some of these results are doubtful; see the notes after them.", "values": {"sites": {"C1": {"Vzz_1e21_V_per_m2": 3.42, "asymmetry": 0.22}, "C2": {"Vzz_1e21_V_per_m2": 3.45, "asymmetry": 0.64}, "C3": {"Vzz_1e21_V_per_m2": 3.53, "asymmetry": 0.43}, "C4": {"Vzz_1e21_V_per_m2": -0.4, "asymmetry": 0.8}, "C5": {"Vzz_1e21_V_per_m2": -3.06, "asymmetry": 0.26}, "C6": {"Vzz_1e21_V_per_m2": 2.69, "asymmetry": 0.26}, "C7": {"Vzz_1e21_V_per_m2": -1.17, "asymmetry": 0.96}, "C8": {"Vzz_1e21_V_per_m2": 3.22, "asymmetry": 0.51}, "C9": {"Vzz_1e21_V_per_m2": 1.27, "asymmetry": 0.19}, "C10": {"Vzz_1e21_V_per_m2": 1.29, "asymmetry": 0.95}, "C11": {"Vzz_1e21_V_per_m2": 2.65, "asymmetry": 0.1}, "C12": {"Vzz_1e21_V_per_m2": -3.49, "asymmetry": 0.11}, "C13": {"Vzz_1e21_V_per_m2": 1.6, "asymmetry": 0.16}, "C14": {"Vzz_1e21_V_per_m2": 2.88, "asymmetry": 0.47}, "C15": {"Vzz_1e21_V_per_m2": 0.68, "asymmetry": 0.45}, "C16": {"Vzz_1e21_V_per_m2": 4.58, "asymmetry": 0.01}, "C17": {"Vzz_1e21_V_per_m2": 2.06, "asymmetry": 0.82}, "C18": {"Vzz_1e21_V_per_m2": 4.08, "asymmetry": 0.03}, "C19": {"Vzz_1e21_V_per_m2": 0.74, "asymmetry": 0.34}, "C20": {"Vzz_1e21_V_per_m2": 0.85, "asymmetry": 0.8}, "C21": {"Vzz_1e21_V_per_m2": 0.91, "asymmetry": 0.77}, "C22": {"Vzz_1e21_V_per_m2": 1.0, "asymmetry": 0.69}, "C23": {"Vzz_1e21_V_per_m2": 1.06, "asymmetry": 0.8}, "C24": {"Vzz_1e21_V_per_m2": 0.68, "asymmetry": 0.47}, "C25": {"Vzz_1e21_V_per_m2": 1.0, "asymmetry": 0.48}, "C26": {"Vzz_1e21_V_per_m2": -1.09, "asymmetry": 0.71}, "C27": {"Vzz_1e21_V_per_m2": 2.74, "asymmetry": 0.18}, "H1": {"Vzz_1e21_V_per_m2": 2.65, "asymmetry": 0.06, "isotope": "2H", "quadrupole_coupling_size_MHz": 0.183, "highest_NQR_line_MHz": 0.14}, "H2": {"Vzz_1e21_V_per_m2": 2.88, "asymmetry": 0.08, "isotope": "2H", "quadrupole_coupling_size_MHz": 0.199, "highest_NQR_line_MHz": 0.153}, "H3": {"Vzz_1e21_V_per_m2": 2.93, "asymmetry": 0.17, "isotope": "2H", "quadrupole_coupling_size_MHz": 0.202, "highest_NQR_line_MHz": 0.161}, "H4": {"Vzz_1e21_V_per_m2": 2.88, "asymmetry": 0.07, "isotope": "2H", "quadrupole_coupling_size_MHz": 0.199, "highest_NQR_line_MHz": 0.153}, "H5": {"Vzz_1e21_V_per_m2": 2.74, "asymmetry": 0.02, "isotope": "2H", "quadrupole_coupling_size_MHz": 0.19, "highest_NQR_line_MHz": 0.143}, "H6": {"Vzz_1e21_V_per_m2": 2.74, "asymmetry": 0.04, "isotope": "2H", "quadrupole_coupling_size_MHz": 0.189, "highest_NQR_line_MHz": 0.144}, "H7": {"Vzz_1e21_V_per_m2": 2.83, "asymmetry": 0.02, "isotope": "2H", "quadrupole_coupling_size_MHz": 0.195, "highest_NQR_line_MHz": 0.148}, "H8": {"Vzz_1e21_V_per_m2": 3.45, "asymmetry": 0.16, "isotope": "2H", "quadrupole_coupling_size_MHz": 0.238, "highest_NQR_line_MHz": 0.188}, "H9": {"Vzz_1e21_V_per_m2": 2.77, "asymmetry": 0.07, "isotope": "2H", "quadrupole_coupling_size_MHz": 0.191, "highest_NQR_line_MHz": 0.147}, "H10": {"Vzz_1e21_V_per_m2": 2.8, "asymmetry": 0.03, "isotope": "2H", "quadrupole_coupling_size_MHz": 0.193, "highest_NQR_line_MHz": 0.146}, "H11": {"Vzz_1e21_V_per_m2": 2.7, "asymmetry": 0.08, "isotope": "2H", "quadrupole_coupling_size_MHz": 0.186, "highest_NQR_line_MHz": 0.144}, "H12": {"Vzz_1e21_V_per_m2": 2.73, "asymmetry": 0.1, "isotope": "2H", "quadrupole_coupling_size_MHz": 0.189, "highest_NQR_line_MHz": 0.146}, "H13": {"Vzz_1e21_V_per_m2": 2.95, "asymmetry": 0.08, "isotope": "2H", "quadrupole_coupling_size_MHz": 0.204, "highest_NQR_line_MHz": 0.157}, "H14": {"Vzz_1e21_V_per_m2": 2.77, "asymmetry": 0.03, "isotope": "2H", "quadrupole_coupling_size_MHz": 0.192, "highest_NQR_line_MHz": 0.145}, "H15": {"Vzz_1e21_V_per_m2": 2.78, "asymmetry": 0.02, "isotope": "2H", "quadrupole_coupling_size_MHz": 0.192, "highest_NQR_line_MHz": 0.145}, "H16": {"Vzz_1e21_V_per_m2": 2.67, "asymmetry": 0.08, "isotope": "2H", "quadrupole_coupling_size_MHz": 0.185, "highest_NQR_line_MHz": 0.142}, "H17": {"Vzz_1e21_V_per_m2": 2.75, "asymmetry": 0.02, "isotope": "2H", "quadrupole_coupling_size_MHz": 0.19, "highest_NQR_line_MHz": 0.143}, "H18": {"Vzz_1e21_V_per_m2": 2.84, "asymmetry": 0.01, "isotope": "2H", "quadrupole_coupling_size_MHz": 0.196, "highest_NQR_line_MHz": 0.148}, "H19": {"Vzz_1e21_V_per_m2": 2.87, "asymmetry": 0.03, "isotope": "2H", "quadrupole_coupling_size_MHz": 0.198, "highest_NQR_line_MHz": 0.15}, "H20": {"Vzz_1e21_V_per_m2": 2.86, "asymmetry": 0.03, "isotope": "2H", "quadrupole_coupling_size_MHz": 0.198, "highest_NQR_line_MHz": 0.15}, "H21": {"Vzz_1e21_V_per_m2": 2.8, "asymmetry": 0.02, "isotope": "2H", "quadrupole_coupling_size_MHz": 0.194, "highest_NQR_line_MHz": 0.146}, "H22": {"Vzz_1e21_V_per_m2": 2.7, "asymmetry": 0.01, "isotope": "2H", "quadrupole_coupling_size_MHz": 0.187, "highest_NQR_line_MHz": 0.141}, "H23": {"Vzz_1e21_V_per_m2": 2.9, "asymmetry": 0.03, "isotope": "2H", "quadrupole_coupling_size_MHz": 0.201, "highest_NQR_line_MHz": 0.152}, "H24": {"Vzz_1e21_V_per_m2": 2.7, "asymmetry": 0.01, "isotope": "2H", "quadrupole_coupling_size_MHz": 0.187, "highest_NQR_line_MHz": 0.141}, "H25": {"Vzz_1e21_V_per_m2": 2.78, "asymmetry": 0.03, "isotope": "2H", "quadrupole_coupling_size_MHz": 0.192, "highest_NQR_line_MHz": 0.146}, "H26": {"Vzz_1e21_V_per_m2": 2.69, "asymmetry": 0.02, "isotope": "2H", "quadrupole_coupling_size_MHz": 0.186, "highest_NQR_line_MHz": 0.14}, "H27": {"Vzz_1e21_V_per_m2": 2.83, "asymmetry": 0.02, "isotope": "2H", "quadrupole_coupling_size_MHz": 0.196, "highest_NQR_line_MHz": 0.148}, "H28": {"Vzz_1e21_V_per_m2": 2.78, "asymmetry": 0.04, "isotope": "2H", "quadrupole_coupling_size_MHz": 0.192, "highest_NQR_line_MHz": 0.146}, "H29": {"Vzz_1e21_V_per_m2": 2.56, "asymmetry": 0.02, "isotope": "2H", "quadrupole_coupling_size_MHz": 0.177, "highest_NQR_line_MHz": 0.134}, "H30": {"Vzz_1e21_V_per_m2": 2.7, "asymmetry": 0.02, "isotope": "2H", "quadrupole_coupling_size_MHz": 0.187, "highest_NQR_line_MHz": 0.141}, "H31": {"Vzz_1e21_V_per_m2": 2.85, "asymmetry": 0.04, "isotope": "2H", "quadrupole_coupling_size_MHz": 0.197, "highest_NQR_line_MHz": 0.15}, "H32": {"Vzz_1e21_V_per_m2": 3.24, "asymmetry": 0.14, "isotope": "2H", "quadrupole_coupling_size_MHz": 0.224, "highest_NQR_line_MHz": 0.176}, "H33": {"Vzz_1e21_V_per_m2": 2.75, "asymmetry": 0.05, "isotope": "2H", "quadrupole_coupling_size_MHz": 0.19, "highest_NQR_line_MHz": 0.145}, "O1": {"Vzz_1e21_V_per_m2": -13.8, "asymmetry": 0.39, "isotope": "17O", "quadrupole_coupling_size_MHz": 8.56, "highest_NQR_line_MHz": 2.5}, "O2": {"Vzz_1e21_V_per_m2": -13.2, "asymmetry": 0.5, "isotope": "17O", "quadrupole_coupling_size_MHz": 8.2, "highest_NQR_line_MHz": 2.35}, "O3": {"Vzz_1e21_V_per_m2": 17.0, "asymmetry": 0.79, "isotope": "17O", "quadrupole_coupling_size_MHz": 10.5, "highest_NQR_line_MHz": 2.88}, "O4": {"Vzz_1e21_V_per_m2": -16.7, "asymmetry": 0.92, "isotope": "17O", "quadrupole_coupling_size_MHz": 10.3, "highest_NQR_line_MHz": 2.77}, "O5": {"Vzz_1e21_V_per_m2": -14.1, "asymmetry": 0.18, "isotope": "17O", "quadrupole_coupling_size_MHz": 8.71, "highest_NQR_line_MHz": 2.6}, "N1": {"Vzz_1e21_V_per_m2": -6.61, "asymmetry": 0.17, "Vzz_axis": "at 86° to the line to its nearest atom, an H", "isotope": "14N", "quadrupole_coupling_size_MHz": 3.27, "highest_NQR_line_MHz": 2.59}, "N2": {"Vzz_1e21_V_per_m2": -8.34, "asymmetry": 0.17, "Vzz_axis": "at 88° to its shortest bond (to C)", "isotope": "14N", "quadrupole_coupling_size_MHz": 4.12, "highest_NQR_line_MHz": 3.27}, "N3": {"Vzz_1e21_V_per_m2": -7.61, "asymmetry": 0.28, "Vzz_axis": "at 85° to the line to its nearest atom, an H", "isotope": "14N", "quadrupole_coupling_size_MHz": 3.76, "highest_NQR_line_MHz": 3.09}}}, "structure": {"cell": {"a": 6.879, "b": 8.108, "c": 10.691, "alpha": 93.68, "beta": 106.44, "gamma": 96.58}, "sites": [["C", "1a", 0, 0, 0], ["C", "1a", -0.0171, 0.5777, 0.4741], ["C", "1a", 0.0123, 0.5588, 0.0054], ["C", "1a", 0.0304, 0.4709, 0.5914], ["C", "1a", 0.0722, 0.3362, 0.3997], ["C", "1a", 0.096, 0.6285, 0.8101], ["C", "1a", 0.096, 0.3207, 0.5325], ["C", "1a", 0.1477, 0.8125, 0.8662], ["C", "1a", 0.1352, 0.2257, 0.3199], ["C", "1a", 0.2, 0.567, 0.7116], ["C", "1a", 0.1938, 0.1919, 0.5884], ["C", "1a", 0.2316, 0.0963, 0.3783], ["C", "1a", 0.2648, 0.0794, 0.5124], ["C", "1a", 0.381, 0.95, 0.5669], ["C", "1a", 0.4259, 0.7363, 0.2675], ["C", "1a", 0.4638, 0.8967, 0.3577], ["C", "1a", 0.4735, 0.8636, 0.4956], ["C", "1a", 0.4908, 0.2936, 0.0743], ["C", "1a", 0.6313, 0.4319, 0.5308], ["C", "1a", 0.6585, 0.0032, 0.3532], ["C", "1a", 0.7365, 0.6245, 0.8261], ["C", "1a", 0.7904, 0.7763, 0.0582], ["C", "1a", 0.7962, 0.9596, 0.0295], ["C", "1a", 0.8293, 0.2823, 0.7083], ["C", "1a", 0.8323, 0.4424, 0.6399], ["C", "1a", 0.8652, 0.6044, 0.7319], ["C", "1a", 0.8863, 0.6987, 0.9609], ["H", "1a", 0.1259, 0.0364, 0.0895], ["H", "1a", 0.1198, 0.2455, 0.2186], ["H", "1a", 0.204, 0.431, 0.9294], ["H", "1a", 0.2235, 0.1778, 0.692], ["H", "1a", 0.2823, 0.6725, 0.6811], ["H", "1a", 0.3097, 0.4844, 0.7546], ["H", "1a", 0.296, 0.652, 0.2758], ["H", "1a", 0.3426, 0.1449, 0.913], ["H", "1a", 0.3932, 0.9287, 0.6678], ["H", "1a", 0.3956, 0.766, 0.166], ["H", "1a", 0.4425, 0.199, 0.1319], ["H", "1a", 0.4664, 0.4149, 0.1134], ["H", "1a", 0.568, 0.7709, 0.5363], ["H", "1a", 0.5024, 0.4139, 0.5714], ["H", "1a", 0.5624, 0.674, 0.2924], ["H", "1a", 0.654, 0.2967, 0.0847], ["H", "1a", 0.6247, 0.7098, 0.7934], ["H", "1a", 0.6213, 0.5443, 0.4803], ["H", "1a", 0.6117, 0.3263, 0.458], ["H", "1a", 0.646, 0.028, 0.2524], ["H", "1a", 0.6362, 0.7139, 0.0461], ["H", "1a", 0.6538, 0.5063, 0.8388], ["H", "1a", 0.6839, 0.1216, 0.4132], ["H", "1a", 0.6688, 0.9735, 0.9442], ["H", "1a", 0.7126, 0.2752, 0.7599], ["H", "1a", 0.7903, 0.9382, 0.39], ["H", "1a", 0.788, 0.0417, 0.1118], ["H", "1a", 0.7906, 0.1736, 0.6359], ["H", "1a", 0.849, 0.7052, 0.6679], ["H", "1a", 0.8838, 0.7672, 0.1584], ["H", "1a", 0.9759, 0.2715, 0.7783], ["H", "1a", 0.9739, 0.5229, 0.2755], ["H", "1a", 0.9998, 0.0958, 0.933], ["O", "1a", 0.0024, 0.4777, 0.0976], ["O", "1a", 0.2752, 0.9194, 0.8454], ["O", "1a", 0.2895, -0.0152, 0.3003], ["O", "1a", 0.3718, 0.2651, 0.9396], ["O", "1a", 0.9379, 0.7188, 0.4751], ["N", "1a", -0.0061, 0.4835, 0.3662], ["N", "1a", 0.0242, 0.8404, 0.9393], ["N", "1a", 0.1258, 0.5318, 0.9244]], "relaxed_in": "r²SCAN+rVV10", "starting_structure": "a measured one from the Crystallography Open Database"}, "ground_state": {"method": "r²SCAN+rVV10", "program": "dft", "energy_above_hull_meV_per_atom": 150, "magnetic_order": "none"}, "notes_on_the_results": {"notes": ["By Löwdin's projections, N1's p orbital along the axis of Vzz holds 1.58 electrons, and the two across it 1.24 each on average; N2's p orbital along the axis of Vzz holds 1.57 electrons, and the two across it 1.18 each on average; N3's p orbital along the axis of Vzz holds 1.61 electrons, and the two across it 1.23 each on average. These counts move charge from anions to cations, so they compare only between sites with like neighbours, and to about 0.03 electron. In our tests such counts followed large changes of a gradient, but not always those of about 10%.", "Where the asymmetry is near 1, Vzz's sign and axis say little."]}, "run_times": {"this_property": ["r²SCAN+rVV10 single point with electric field gradients (68 atoms, 72 k-points): 40 s on 16 vCPUs (AMD EPYC).", "r²SCAN+rVV10 single point (68 atoms, 72 k-points): 68 s on 16 vCPUs (AMD EPYC).", "Together these used 29 vCPU-minutes."]}}